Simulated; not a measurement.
{"formula": "PuSbO5", "space_group": "C2/c", "property": "Bader charges", "method": {"name": "r²SCAN+U (U = 1 eV on Pu), with Bader's analysis of the density", "program": "our DFT code", "known_error": "In our tests on over 100 crystals, our DFT code's and VASP's mean charges of an element differed by 0.01 e in the median, and by about 0.3 e at most, in perchlorates, where our DFT code's match a calculation with all the electrons."}, "notes": ["Sites are numbered by element in the order of the structure's list, and are given only where an element's atoms differ by 0.05 e or more.", "A Bader charge is not an oxidation state: in a salt it's usually smaller, and in an alloy it also counts how the atoms share the space.", "Our own script averages the atoms' charges, and gives any maximum of the density on a bond between two like atoms of a non-metal or metalloid to those atoms.", "The values leave out spin–orbit coupling.", "The remaining notes are on the crystal's structure and ground state.", "With spin–orbit coupling a gap in r²SCAN+U is usually too narrow, so it needn't be nearer the real one than the gap without.", "r²SCAN+U can choose the wrong magnetic order, or give one to a crystal that really has none."], "caution": "The crystal's structure or ground state is in some doubt; see the notes after the results.", "structure": {"cell": {"a": 8.74, "b": 6.455, "c": 7.609, "beta": 115.37}, "sites": [["Pu", "4e", 0, 0.4638, 0.25], ["Sb", "4a", 0, 0, 0], ["O", "4e", 0, 0.0804, 0.25], ["O", "8f", 0.0131, 0.2955, 0.9743], ["O", "8f", 0.2437, 0.4706, 0.3687]], "relaxed_in": "r²SCAN+U (U = 1 eV on Pu)", "starting_structure": "a guess, made by putting other elements into another crystal's structure, and relaxing or resizing it with learned potentials"}, "values": {"mean_charges_e": {"Pu": 2.69, "Sb": 3.14, "O": -1.17}, "charges_of_unlike_sites_e": {"O1": -1.28, "O2": -1.23, "O3": -1.04}, "mean_basin_volumes_Å3": {"Pu": 14.8, "Sb": 9.0, "O": 14.6}}, "ground_state": {"method": "r²SCAN+U", "program": "our DFT code", "energy_above_hull_meV_per_atom": 10, "magnetic_order": "antiferromagnetic"}, "notes_on_the_results": {"notes": ["The remaining notes are on the crystal's structure and ground state.", "The ground state's moments on plutonium are the spins alone, without the orbital moments that spin–orbit coupling brings. The real moments on plutonium, and their order, may be quite different, or they may vanish.", "An order of the f orbitals strains the crystal by up to 0.2% and shifts atoms by up to 0.03 Å, which is averaged out in the structure that is given."]}, "run_times": {"this_property": ["Our DFT code, r²SCAN+U single point with Bader charges (14 atoms, 216 k-points, spin-polarised): 2.3 min on 16 vCPUs (Intel Xeon)."]}}